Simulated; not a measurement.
{"formula": "CoRuRh2", "space_group": "Pmmm", "property": "Bader charges", "method": {"name": "r²SCAN, with Bader's analysis of the density", "program": "our DFT code", "known_error": "In our tests on over 100 crystals, our DFT code's and VASP's mean charges of an element differed by 0.01 e in the median, and by about 0.3 e at most, in perchlorates, where our DFT code's match a calculation with all the electrons."}, "notes": ["A Bader charge is not an oxidation state: in a salt it's usually smaller, and in an alloy it also counts how the atoms share the space.", "Our own script averages the atoms' charges, and gives any maximum of the density on a bond between two like atoms of a non-metal or metalloid to those atoms.", "Electrons between the atoms, as in an electride, count as an atom's unless the density has a maximum there.", "The remaining notes are on the crystal's structure and ground state.", "r²SCAN puts the magnetic metals Cr, Fe and Co too low in energy beside many of their compounds, so one that has been made can seem unstable, most of all where that element is among its competing phases.", "r²SCAN can give a metal moments that are too large, or that the real one lacks, and can choose the wrong order."], "structure": {"cell": {"a": 2.66, "b": 3.741, "c": 5.254}, "sites": [["Co", "1a", 0, 0, 0], ["Ru", "1c", 0, 0, 0.5], ["Rh", "2t", 0.5, 0.5, 0.2458]], "relaxed_in": "r²SCAN", "starting_structure": "a calculated one from the Alexandria database"}, "values": {"mean_charges_e": {"Co": 0.37, "Ru": 0.11, "Rh": -0.24}, "mean_basin_volumes_Å3": {"Co": 10.4, "Ru": 13.6, "Rh": 14.2}}, "ground_state": {"method": "r²SCAN", "program": "our DFT code", "energy_above_hull_meV_per_atom": 92, "magnetic_order": "antiferromagnetic"}, "run_times": {"this_property": ["Our DFT code, r²SCAN single point with Bader charges (8 atoms, 2,090 k-points, spin-polarised): 75 s on 16 vCPUs (Intel Xeon)."]}}